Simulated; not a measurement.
{"formula": "In4Sn3O12", "space_group": "P1", "property": "surface energy and band edges", "of": {"face": "(1 1 1)", "terminations": ["2 O, with O at 0.13 Å and 3 O at 0.59 Å beneath it as cut", "3 O, with 2 O at 0.44 Å beneath it as cut"]}, "method": {"name": "r²SCAN on a slab", "program": "dft"}, "notes": ["The cut breaks 10.2 In–O (2.13 to 2.39 Å) and 5.1 Sn–O (2.06 to 2.23 Å) bonds per nm², for the two new faces together.", "The slab's two sides differ, so its energy and stress are their means, and any pair of numbers is in the order of the terminations.", "The slab is bare and stoichiometric. A learned potential (PET-OMat) chose its cut.", "The values leave out spin–orbit coupling.", "The remaining notes are on the crystal's structure and ground state.", "The gap of an oxide of Zn, Cd, In or tetravalent Sn in r²SCAN is often half the real one."], "caution": "Some of these results are doubtful; see the notes after them.", "values": {"mean_surface_energy_J_per_m2": null, "ionisation_energy_eV": null, "electron_affinity_eV": null}, "structure": {"cell": {"a": 6.184, "b": 6.242, "c": 6.273, "alpha": 99.47, "beta": 99.46, "gamma": 99.46}, "sites": [["In", "1a", 0, 0, 0], ["In", "1a", 0.0924, 0.5525, 0.2547], ["In", "1a", 0.5343, 0.2897, 0.18], ["In", "1a", 0.7058, 0.8153, 0.4666], ["Sn", "1a", 0.2558, 0.0831, 0.5444], ["Sn", "1a", 0.3968, 0.6902, 0.8627], ["Sn", "1a", 0.7922, 0.3746, 0.7243], ["O", "1a", 0.0781, 0.5859, 0.9063], ["O", "1a", 0.2159, 0.2647, 0.294], ["O", "1a", 0.3022, 0.7595, 0.5544], ["O", "1a", 0.3403, 0.0032, 0.9568], ["O", "1a", 0.4521, 0.373, 0.7511], ["O", "1a", 0.478, 0.6252, 0.1739], ["O", "1a", 0.574, 0.105, 0.4609], ["O", "1a", 0.7147, 0.7684, 0.8058], ["O", "1a", 0.8106, 0.2736, 0.0248], ["O", "1a", 0.8144, 0.4975, 0.4479], ["O", "1a", 0.9856, 0.1179, 0.6822], ["O", "1a", 0.9841, 0.8667, 0.2874]], "relaxed_in": "r²SCAN", "starting_structure": "a calculated one from the Materials Project", "slab": {"atoms": 114, "thickness_A": 17.7, "surface_cell": {"a": 9.48, "b": 9.51, "gamma": 60.4}}}, "ground_state": {"method": "r²SCAN", "program": "dft", "energy_above_hull_meV_per_atom": 40, "magnetic_order": "none"}, "notes_on_the_results": {"notes": ["As cut, the slab has an electric field inside, from a polar cut or from charge that passes between its sides, and it wasn't relaxed. Another termination of this face needn't have one. Such a field tilts a slab's levels, and makes its energy depend on its thickness. So its figures are unreliable, and none is given as a value."], "on_the_method": {"known_error": "None applies, since it gives no value."}}, "run_times": {"this_property": ["The learned potential PET-OMat, first guess at the structure, which DFT may not use (19 atoms): 10 s on 4 vCPUs (AMD EPYC).", "The learned potential PET-OMat, screening and relaxations of candidate slabs, 5 runs (at most 128 atoms): from 80 s (1 face) to 12 min (21 faces) on 16 vCPUs (AMD EPYC), summing to 20 min.", "r²SCAN single point, 25 runs: from 8 s (19 atoms, 81 k-points) to 12 min (171 atoms, 28 k-points, cell with vacuum) on 16 vCPUs, summing to 59 min.", "r²SCAN single point, 2 runs (19 atoms): 20 s (56 k-points) and 26 s (72 k-points) on 4 vCPUs (AMD EPYC).", "r²SCAN relaxation in a fixed cell, 6 runs (cell with vacuum): from 49 s (76 atoms, 6 k-points, 6 steps) to 3.1 min (171 atoms, 4 k-points, 6 steps) on 16 vCPUs (AMD EPYC), summing to 11 min.", "r²SCAN single point with band energies, 3 runs (cell with vacuum): from 3.1 min (114 atoms, 8 k-points, bands at 17 k-points) to 6.0 min (171 atoms, 6 k-points, bands at 17 k-points) on 16 vCPUs (AMD EPYC), summing to 13 min.", "r²SCAN single point with band energies, 2 runs (19 atoms, bands at 1 k-point): 13 s (36 k-points) and 20 s (48 k-points) on 4 vCPUs (AMD EPYC).", "HSE06 single point with band energies (19 atoms, 48 k-points, bands at 1 k-point): 44 s on 16 vCPUs (AMD EPYC).", "HSE06 single point, 2 runs (114 atoms, 2 k-points, cell with vacuum): 37 to 58 min each on 32 vCPUs.", "HSE06 single point (76 atoms, 2 k-points, cell with vacuum): 14 min on 16 vCPUs (AMD EPYC).", "Together these used 82 vCPU-hours.", "These runs were for 5 cuts of its faces together."]}}